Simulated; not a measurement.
{"material": "amorphous Ti₀.₆Zr₀.₄O₂ on InGaAs₂", "family": "amorphous insulators on silicon, germanium and other cubic channels", "design": {"channel": "InGaAs2", "host": "Ti", "guest": "Zr", "share": 0.4, "nitrogen": 0}, "what": "one periodic stack of amorphous Ti₀.₆Zr₀.₄O₂ and InGaAs₂(001), with two interfaces", "formula": "Ga24In24Ti28Zr19As40O106", "method": "A stack is periodic, with two abrupt interfaces on InGaAs₂(001), and has no native oxide, interlayer, hydrogen or fixed charge. Both of the channel's faces end in Ga and In. The insulator has just enough extra anions to take the electrons of the faces' cut bonds. The channel is an unstrained, ordered cell of eight atoms, and not a random alloy. The insulator was melted and quenched between the faces by the learned potential PET-MAD, with every mass set to 25 u, under restraints that keep the channel whole, its back bonds free of anions, the anions apart and the film unpolarised. Then r²SCAN relaxed it for up to about eight steps at one k-point, with the channel's inner planes held, and lined up the two sides by the potentials at their atoms. The insulator's edges are medians over 6 cells of the glass alone, which PET-MAD quenched and r²SCAN relaxed. They are from PBE0 with 1/ε∞ of exact exchange, in one snapshot of PET-MAD's zero-point and 300 K vibrations. The channel's edges are HSE06's at r²SCAN's lattice, with the valence edge raised as spin–orbit coupling raises r²SCAN's. The code is our DFT code, but for the channel's lattice and spin–orbit shift and the glass's ε∞, which are VASP's.", "check_against_measurements": {"summary": "This method failed its check, against internal photoemission from one group on 12 channels and photoemission from seven groups on silicon. Between channels, a change in the insulator's conduction edge over the channel's valence edge was 0.68 eV off (root mean square), where 0.5 was allowed and predicting no change gives 0.70. A change of insulator was 0.69 eV off for electrons, against 0.64, and 0.87 for holes, against 0.92. Without silica, both were about twice as far off as predicting no change. Against internal photoemission, the conduction edges of insulators other than silica lay 0.5 eV too low on silicon, on average, and 0.5 eV too high on germanium. Barriers for holes were 0.7 eV too high on average, and Al₂O₃'s and HfO₂'s on silicon 0.9 to 2.3 eV too high. Nine of the alloy channels weren't compared, SiGe among them. The channel's gap, which the barrier for electrons subtracts, is unchecked, as are the density, the permittivity and the bonds.", "properties": {}}, "caveats": ["The potential feels no long-range field, and it sets where the ions near the interface end up, and so the interface's dipole. Melting eight pairs again in r²SCAN moved their mean barriers by up to 0.7 eV, and the standard errors leave that out.", "A stack has a gap if r²SCAN gives it over 0.3 eV at its one k-point. The others are averaged in, and the mean is unsound if they are the majority.", "By our own rule, a cell is partly crystallised if its cations' strongest Bragg peak is over half a perfect crystal's. Glassy ones have 0.15 to 0.4 of it, and some lie between.", "The hybrid's gaps of these glasses can miss those of real films by about 2 eV either way. Silica's is 9.9 eV against a measured 8.9 (Afanas'ev and Stesmans, 2000)."], "this_stack": {"electron_barrier_ev": 1.828, "hole_barrier_ev": 2.618, "r2scan_gap_at_one_k_point_ev": 1.531}, "mean_of_all_stacks": {"electron_barrier_ev": 1.764, "hole_barrier_ev": 2.683, "percent_with_a_gap": 100.0}, "partly_crystallised": false, "strongest_bragg_peak_of_the_cations": 0.279, "mean_atom_of_the_channel_faces": {"bonds_to_insulator_anions": 2.375, "bonds_to_insulator_cations": 0.5, "bonds_along_the_face": 0.0, "share_with_under_four_bonds": 0.0}, "largest_force_left_ev_angstrom": 0.589, "quench_ps": 13.8, "structure_from_learned_potential": {"lattice_angstrom": [[11.782, 0.0, 0.0], [0.0, 11.782, 0.0], [0.0, 0.0, 31.815]], "sites_fractional": [["Ga", 0.0323, 0.0256, 0.458], ["In", 0.2452, 0.2523, 0.4725], ["Ga", 0.9883, 0.4865, 0.4607], ["In", 0.2939, 0.784, 0.4675], ["Ga", 0.4974, 0.0065, 0.4563], ["In", 0.7767, 0.2809, 0.4653], ["Ga", 0.5069, 0.4953, 0.4525], ["In", 0.7278, 0.7349, 0.4569], ["As", 0.1195, 0.3722, 0.419], ["As", 0.3808, 0.1411, 0.418], ["As", 0.1285, 0.8732, 0.4192], ["As", 0.3845, 0.6323, 0.4161], ["As", 0.6268, 0.3682, 0.413], ["As", 0.889, 0.1331, 0.4183], ["As", 0.61, 0.8749, 0.4128], ["As", 0.8911, 0.6315, 0.4164], ["Ga", 0.003, 0.2521, 0.3704], ["In", 0.255, 0.0054, 0.3712], ["Ga", 0.0055, 0.7536, 0.3707], ["In", 0.2484, 0.5016, 0.3715], ["Ga", 0.5019, 0.2507, 0.3697], ["In", 0.7538, 0.0043, 0.3714], ["Ga", 0.4992, 0.7495, 0.3679], ["In", 0.7558, 0.5052, 0.3697], ["As", 0.1151, 0.125, 0.324], ["As", 0.385, 0.375, 0.324], ["As", 0.1151, 0.625, 0.324], ["As", 0.385, 0.875, 0.324], ["As", 0.6151, 0.125, 0.324], ["As", 0.885, 0.375, 0.324], ["As", 0.6151, 0.625, 0.324], ["As", 0.885, 0.875, 0.324], ["Ga", 0.0, 0.0, 0.2777], ["In", 0.25, 0.25, 0.2777], ["Ga", 0.0, 0.5, 0.2777], ["In", 0.25, 0.75, 0.2777], ["Ga", 0.5, 0.0, 0.2777], ["In", 0.75, 0.25, 0.2777], ["Ga", 0.5, 0.5, 0.2777], ["In", 0.75, 0.75, 0.2777], ["As", 0.1151, 0.375, 0.2314], ["As", 0.385, 0.125, 0.2314], ["As", 0.1151, 0.875, 0.2314], ["As", 0.385, 0.625, 0.2314], ["As", 0.6151, 0.375, 0.2314], ["As", 0.885, 0.125, 0.2314], ["As", 0.6151, 0.875, 0.2314], ["As", 0.885, 0.625, 0.2314], ["Ga", 0.0, 0.25, 0.1852], ["In", 0.25, 0.0, 0.1852], ["Ga", 0.0, 0.75, 0.1852], ["In", 0.25, 0.5, 0.1852], ["Ga", 0.5, 0.25, 0.1852], ["In", 0.75, 0.0, 0.1852], ["Ga", 0.5, 0.75, 0.1852], ["In", 0.75, 0.5, 0.1852], ["As", 0.1151, 0.125, 0.1389], ["As", 0.385, 0.375, 0.1389], ["As", 0.1151, 0.625, 0.1389], ["As", 0.385, 0.875, 0.1389], ["As", 0.6151, 0.125, 0.1389], ["As", 0.885, 0.375, 0.1389], ["As", 0.6151, 0.625, 0.1389], ["As", 0.885, 0.875, 0.1389], ["Ga", 0.0013, 0.9983, 0.0928], ["In", 0.256, 0.2466, 0.0925], ["Ga", 0.998, 0.4995, 0.0918], ["In", 0.2474, 0.7563, 0.0915], ["Ga", 0.4967, 0.9985, 0.092], ["In", 0.7385, 0.2652, 0.0922], ["Ga", 0.4973, 0.5031, 0.0933], ["In", 0.753, 0.7497, 0.0898], ["As", 0.1297, 0.3843, 0.0474], ["As", 0.3703, 0.1067, 0.0439], ["As", 0.112, 0.879, 0.0441], ["As", 0.3995, 0.6425, 0.0484], ["As", 0.605, 0.388, 0.0433], ["As", 0.8897, 0.1401, 0.0524], ["As", 0.6237, 0.8885, 0.0445], ["As", 0.8768, 0.6136, 0.0423], ["Ga", 0.0219, 0.2412, 0.0085], ["In", 0.2177, 0.0056, 0.9879], ["Ga", 0.9991, 0.7424, 0.0009], ["In", 0.2507, 0.5337, 0.0047], ["Ga", 0.5018, 0.227, 0.0072], ["In", 0.7577, 0.0327, 0.003], ["Ga", 0.5277, 0.759, 0.9967], ["In", 0.7212, 0.5276, 0.9871], ["O", 0.3954, 0.9264, 0.4908], ["Ti", 0.7311, 0.0992, 0.7672], ["Zr", 0.2032, 0.535, 0.6454], ["O", 0.8377, 0.5763, 0.6603], ["Ti", 0.7316, 0.2647, 0.8439], ["O", 0.4145, 0.4009, 0.484], ["O", 0.8136, 0.3469, 0.8045], ["Ti", 0.8273, 0.4439, 0.6906], ["O", 0.5897, 0.4702, 0.8181], ["O", 0.9596, 0.8485, 0.6437], ["O", 0.6334, 0.202, 0.8866], ["Ti", 0.2029, 0.7047, 0.9311], ["O", 0.5487, 0.7065, 0.8729], ["Zr", 0.8857, 0.4024, 0.9178], ["O", 0.6558, 0.1253, 0.7117], ["Ti", 0.3571, 0.928, 0.5502], ["Ti", 0.6526, 0.6111, 0.5341], ["O", 0.7353, 0.7323, 0.5207], ["O", 0.426, 0.0736, 0.872], ["Ti", 0.9282, 0.6788, 0.6333], ["O", 0.8605, 0.2558, 0.8784], ["O", 0.0402, 0.5246, 0.5132], ["Zr", 0.6111, 0.8102, 0.6138], ["O", 0.6978, 0.8043, 0.9389], ["O", 0.7408, 0.3612, 0.9569], ["Zr", 0.5894, 0.3678, 0.763], ["Ti", 0.4266, 0.1776, 0.5974], ["O", 0.8463, 0.8473, 0.8818], ["O", 0.5291, 0.2531, 0.5597], ["Ti", 0.3544, 0.2073, 0.9051], ["O", 0.845, 0.0728, 0.6519], ["Zr", 0.338, 0.9258, 0.8963], ["O", 0.9855, 0.9741, 0.5101], ["O", 0.8851, 0.0832, 0.7519], ["O", 0.1387, 0.0286, 0.7849], ["O", 0.0835, 0.2694, 0.7412], ["Zr", 0.0739, 0.9134, 0.6842], ["Zr", 0.643, 0.1036, 0.5449], ["O", 0.7215, 0.4192, 0.8804], ["O", 0.887, 0.3541, 0.579], ["Zr", 0.9232, 0.6687, 0.8847], ["O", 0.1347, 0.6587, 0.982], ["Zr", 0.3544, 0.5764, 0.7417], ["O", 0.4395, 0.0818, 0.772], ["O", 0.6969, 0.4361, 0.7231], ["Zr", 0.373, 0.8202, 0.6663], ["Ti", 0.8382, 0.9454, 0.6113], ["O", 0.3228, 0.0589, 0.9383], ["O", 0.5146, 0.1786, 0.6456], ["O", 0.6066, 0.5982, 0.4772], ["Ti", 0.1095, 0.23, 0.9218], ["Ti", 0.3789, 0.7265, 0.8289], ["O", 0.8686, 0.4169, 0.4879], ["O", 0.2763, 0.1547, 0.603], ["O", 0.1626, 0.4319, 0.5998], ["O", 0.0883, 0.4363, 0.8011], ["O", 0.824, 0.0177, 0.9369], ["O", 0.4337, 0.9682, 0.6863], ["O", 0.7541, 0.9809, 0.5643], ["Ti", 0.3848, 0.6776, 0.5742], ["O", 0.3079, 0.6657, 0.6236], ["O", 0.3316, 0.7388, 0.8886], ["O", 0.8636, 0.3144, 0.6637], ["Ti", 0.1922, 0.281, 0.5844], ["O", 0.0105, 0.7116, 0.8246], ["O", 0.5734, 0.6229, 0.9658], ["O", 0.305, 0.5496, 0.84], ["O", 0.9673, 0.0407, 0.5902], ["Zr", 0.6941, 0.3618, 0.5756], ["Ti", 0.631, 0.2582, 0.9379], ["O", 0.3983, 0.3133, 0.8619], ["O", 0.304, 0.1951, 0.6937], ["O", 0.7553, 0.659, 0.8607], ["O", 0.4771, 0.2741, 0.9488], ["O", 0.1675, 0.4038, 0.6894], ["Ti", 0.6795, 0.8024, 0.8814], ["O", 0.6307, 0.2212, 0.7931], ["Ti", 0.0763, 0.0519, 0.5443], ["O", 0.3152, 0.7646, 0.533], ["O", 0.1885, 0.5601, 0.7539], ["O", 0.2509, 0.2847, 0.937], ["O", 0.1352, 0.1166, 0.4879], ["O", 0.4201, 0.8772, 0.8326], ["O", 0.6336, 0.1518, 0.9812], ["Zr", 0.5162, 0.0163, 0.822], ["O", 0.4688, 0.046, 0.5636], ["O", 0.9526, 0.6126, 0.5839], ["O", 0.2138, 0.8597, 0.9405], ["O", 0.3682, 0.5355, 0.5549], ["O", 0.027, 0.1888, 0.8146], ["O", 0.2041, 0.9414, 0.8564], ["O", 0.5507, 0.6803, 0.5719], ["Ti", 0.6429, 0.5417, 0.8642], ["O", 0.4507, 0.659, 0.7875], ["O", 0.782, 0.7868, 0.6137], ["O", 0.2148, 0.1747, 0.8734], ["O", 0.377, 0.4999, 0.6831], ["Ti", 0.4238, 0.4463, 0.8383], ["O", 0.8496, 0.563, 0.936], ["O", 0.1132, 0.6393, 0.8903], ["O", 0.2829, 0.2949, 0.5348], ["O", 0.6221, 0.4109, 0.6308], ["Zr", 0.1383, 0.5891, 0.8268], ["O", 0.0601, 0.8446, 0.7407], ["O", 0.3829, 0.3429, 0.6075], ["O", 0.5738, 0.4551, 0.5418], ["O", 0.4989, 0.512, 0.8897], ["O", 0.985, 0.3137, 0.9592], ["Ti", 0.0904, 0.4359, 0.7395], ["O", 0.4221, 0.4283, 0.7772], ["O", 0.6604, 0.973, 0.6357], ["Ti", 0.9262, 0.489, 0.5494], ["Ti", 0.4267, 0.3952, 0.5413], ["Ti", 0.458, 0.6558, 0.9223], ["Ti", 0.1594, 0.2295, 0.6893], ["O", 0.0858, 0.0829, 0.702], ["Ti", 0.6911, 0.1131, 0.6547], ["Zr", 0.969, 0.3442, 0.8306], ["O", 0.73, 0.2425, 0.5254], ["O", 0.9869, 0.9599, 0.8345], ["Zr", 0.4794, 0.3743, 0.6588], ["O", 0.784, 0.1127, 0.8279], ["O", 0.3366, 0.7222, 0.7139], ["Zr", 0.9293, 0.213, 0.6145], ["O", 0.1059, 0.1405, 0.9759], ["O", 0.0671, 0.2141, 0.5603], ["O", 0.7237, 0.1989, 0.6048], ["O", 0.0702, 0.6317, 0.6557], ["O", 0.9489, 0.4693, 0.7273], ["O", 0.5401, 0.7514, 0.6608], ["O", 0.6118, 0.0653, 0.487], ["Zr", 0.0952, 0.8548, 0.801], ["O", 0.0546, 0.343, 0.8878], ["O", 0.5028, 0.2981, 0.7153], ["O", 0.0255, 0.0974, 0.8946], ["O", 0.8646, 0.8657, 0.002], ["O", 0.9677, 0.761, 0.9409], ["O", 0.2292, 0.7389, 0.808], ["O", 0.4548, 0.8039, 0.9478], ["O", 0.9404, 0.5052, 0.8631], ["O", 0.3217, 0.5958, 0.9459], ["Zr", 0.4537, 0.1164, 0.7121], ["Ti", 0.0316, 0.1216, 0.7592], ["Zr", 0.8723, 0.031, 0.8729], ["O", 0.6548, 0.9808, 0.7796], ["Ti", 0.8409, 0.8614, 0.9464], ["O", 0.6385, 0.9364, 0.8626], ["O", 0.4243, 0.8468, 0.5966], ["O", 0.2144, 0.8835, 0.6587], ["Ti", 0.1202, 0.0752, 0.8463], ["O", 0.7676, 0.5195, 0.5555], ["O", 0.2135, 0.9726, 0.554], ["O", 0.0887, 0.2394, 0.6381]]}, "structure_after_r2scan": {"lattice_angstrom": [[11.782, 0.0, 0.0], [0.0, 11.782, 0.0], [0.0, 0.0, 31.815]], "sites_fractional": [["Ga", 0.0316, 0.0245, 0.4563], ["In", 0.2525, 0.2514, 0.473], ["Ga", 0.9863, 0.4783, 0.461], ["In", 0.288, 0.7792, 0.4672], ["Ga", 0.4952, 0.9977, 0.457], ["In", 0.7713, 0.2731, 0.4665], ["Ga", 0.4984, 0.487, 0.4527], ["In", 0.724, 0.7284, 0.4582], ["As", 0.1189, 0.366, 0.4196], ["As", 0.3822, 0.136, 0.4185], ["As", 0.126, 0.8696, 0.419], ["As", 0.3805, 0.6284, 0.4163], ["As", 0.6235, 0.3634, 0.4138], ["As", 0.8871, 0.1322, 0.4182], ["As", 0.609, 0.8692, 0.4132], ["As", 0.8903, 0.6287, 0.4183], ["Ga", 0.0014, 0.2507, 0.3701], ["In", 0.2533, 0.0032, 0.3715], ["Ga", 0.0027, 0.7513, 0.3705], ["In", 0.2447, 0.4979, 0.3716], ["Ga", 0.5, 0.2479, 0.3695], ["In", 0.7519, 0.002, 0.3717], ["Ga", 0.4963, 0.7459, 0.368], ["In", 0.7536, 0.5025, 0.3709], ["As", 0.1151, 0.125, 0.324], ["As", 0.385, 0.375, 0.324], ["As", 0.1151, 0.625, 0.324], ["As", 0.385, 0.875, 0.324], ["As", 0.6151, 0.125, 0.324], ["As", 0.885, 0.375, 0.324], ["As", 0.6151, 0.625, 0.324], ["As", 0.885, 0.875, 0.324], ["Ga", 0.0, 0.0, 0.2777], ["In", 0.25, 0.25, 0.2777], ["Ga", 0.0, 0.5, 0.2777], ["In", 0.25, 0.75, 0.2777], ["Ga", 0.5, 0.0, 0.2777], ["In", 0.75, 0.25, 0.2777], ["Ga", 0.5, 0.5, 0.2777], ["In", 0.75, 0.75, 0.2777], ["As", 0.1151, 0.375, 0.2314], ["As", 0.385, 0.125, 0.2314], ["As", 0.1151, 0.875, 0.2314], ["As", 0.385, 0.625, 0.2314], ["As", 0.6151, 0.375, 0.2314], ["As", 0.885, 0.125, 0.2314], ["As", 0.6151, 0.875, 0.2314], ["As", 0.885, 0.625, 0.2314], ["Ga", 0.0, 0.25, 0.1852], ["In", 0.25, 0.0, 0.1852], ["Ga", 0.0, 0.75, 0.1852], ["In", 0.25, 0.5, 0.1852], ["Ga", 0.5, 0.25, 0.1852], ["In", 0.75, 0.0, 0.1852], ["Ga", 0.5, 0.75, 0.1852], ["In", 0.75, 0.5, 0.1852], ["As", 0.1151, 0.125, 0.1389], ["As", 0.385, 0.375, 0.1389], ["As", 0.1151, 0.625, 0.1389], ["As", 0.385, 0.875, 0.1389], ["As", 0.6151, 0.125, 0.1389], ["As", 0.885, 0.375, 0.1389], ["As", 0.6151, 0.625, 0.1389], ["As", 0.885, 0.875, 0.1389], ["Ga", 0.0014, 0.996, 0.093], ["In", 0.2583, 0.2442, 0.0927], ["Ga", 0.9977, 0.497, 0.0922], ["In", 0.2537, 0.7489, 0.0918], ["Ga", 0.4945, 0.9987, 0.0909], ["In", 0.74, 0.2635, 0.0915], ["Ga", 0.4934, 0.5048, 0.0928], ["In", 0.7523, 0.7496, 0.0887], ["As", 0.1273, 0.3771, 0.0482], ["As", 0.3697, 0.1051, 0.0422], ["As", 0.1118, 0.8705, 0.0461], ["As", 0.4074, 0.6456, 0.0471], ["As", 0.5987, 0.3815, 0.0431], ["As", 0.8878, 0.1331, 0.0518], ["As", 0.6208, 0.8886, 0.042], ["As", 0.8706, 0.6031, 0.043], ["Ga", 0.0263, 0.2286, 0.0096], ["In", 0.2167, 0.9936, 0.9894], ["Ga", 0.9989, 0.7296, 0.0044], ["In", 0.2519, 0.5304, 0.0109], ["Ga", 0.5034, 0.2215, 0.0033], ["In", 0.7499, 0.0393, 0.0003], ["Ga", 0.5595, 0.7765, 0.9812], ["In", 0.7145, 0.5091, 0.9861], ["O", 0.3908, 0.9185, 0.4907], ["Ti", 0.7178, 0.0749, 0.7628], ["Zr", 0.2024, 0.5264, 0.6466], ["O", 0.834, 0.5638, 0.6571], ["Ti", 0.7169, 0.2319, 0.8399], ["O", 0.4061, 0.3908, 0.4845], ["O", 0.7908, 0.3321, 0.8022], ["Ti", 0.8183, 0.4352, 0.6882], ["O", 0.5889, 0.4278, 0.8265], ["O", 0.9682, 0.8369, 0.6405], ["O", 0.6134, 0.2047, 0.8824], ["Ti", 0.1871, 0.6896, 0.9326], ["O", 0.5445, 0.6912, 0.8733], ["Zr", 0.8881, 0.3875, 0.9223], ["O", 0.6419, 0.0951, 0.7097], ["Ti", 0.3493, 0.9234, 0.5498], ["Ti", 0.6434, 0.6024, 0.5335], ["O", 0.7242, 0.7277, 0.5228], ["O", 0.4221, 0.0541, 0.8725], ["Ti", 0.9253, 0.6686, 0.6314], ["O", 0.8305, 0.2667, 0.8788], ["O", 0.0388, 0.5097, 0.5143], ["Zr", 0.6144, 0.8089, 0.6079], ["O", 0.6903, 0.7947, 0.944], ["O", 0.7611, 0.3346, 0.9631], ["Zr", 0.5971, 0.3576, 0.7645], ["Ti", 0.4165, 0.1773, 0.5976], ["O", 0.841, 0.8199, 0.8854], ["O", 0.5288, 0.245, 0.5611], ["Ti", 0.3467, 0.1886, 0.9044], ["O", 0.8233, 0.0398, 0.6494], ["Zr", 0.3306, 0.9074, 0.8972], ["O", 0.9814, 0.9741, 0.5086], ["O", 0.8741, 0.0696, 0.7507], ["O", 0.1244, 0.0167, 0.7855], ["O", 0.073, 0.2583, 0.7402], ["Zr", 0.0766, 0.9004, 0.684], ["Zr", 0.6345, 0.0921, 0.5477], ["O", 0.6712, 0.4255, 0.9043], ["O", 0.8799, 0.3477, 0.58], ["Zr", 0.9184, 0.6501, 0.8876], ["O", 0.1289, 0.6443, 0.985], ["Zr", 0.3503, 0.5641, 0.7432], ["O", 0.4285, 0.0633, 0.7748], ["O", 0.691, 0.4355, 0.7224], ["Zr", 0.3778, 0.8106, 0.6661], ["Ti", 0.8544, 0.9335, 0.6082], ["O", 0.3194, 0.0424, 0.9386], ["O", 0.5021, 0.1768, 0.6465], ["O", 0.6002, 0.5906, 0.4772], ["Ti", 0.1009, 0.2108, 0.9214], ["Ti", 0.3716, 0.7078, 0.8299], ["O", 0.8646, 0.4105, 0.4884], ["O", 0.2667, 0.159, 0.6082], ["O", 0.1592, 0.4256, 0.6009], ["O", 0.0655, 0.4273, 0.8001], ["O", 0.8225, 0.9977, 0.9378], ["O", 0.4214, 0.9601, 0.6901], ["O", 0.743, 0.9626, 0.5682], ["Ti", 0.376, 0.6741, 0.5732], ["O", 0.3092, 0.654, 0.6243], ["O", 0.317, 0.7171, 0.8883], ["O", 0.854, 0.2997, 0.6648], ["Ti", 0.1803, 0.2759, 0.5851], ["O", 0.0059, 0.6965, 0.8245], ["O", 0.562, 0.6176, 0.9629], ["O", 0.2947, 0.5277, 0.8344], ["O", 0.9662, 0.0381, 0.5892], ["Zr", 0.6862, 0.3526, 0.575], ["Ti", 0.6284, 0.2733, 0.9324], ["O", 0.3847, 0.2928, 0.8603], ["O", 0.2959, 0.1884, 0.6985], ["O", 0.7448, 0.6386, 0.8651], ["O", 0.4745, 0.2745, 0.9466], ["O", 0.1603, 0.3921, 0.6893], ["Ti", 0.6726, 0.7829, 0.8842], ["O", 0.6224, 0.1949, 0.788], ["Ti", 0.0752, 0.0532, 0.5408], ["O", 0.3015, 0.7595, 0.5328], ["O", 0.1822, 0.5435, 0.7535], ["O", 0.2435, 0.2654, 0.9357], ["O", 0.1347, 0.116, 0.487], ["O", 0.4161, 0.8577, 0.8349], ["O", 0.6297, 0.1524, 0.9753], ["Zr", 0.5095, 0.9962, 0.8225], ["O", 0.4513, 0.0459, 0.5626], ["O", 0.9439, 0.6075, 0.5814], ["O", 0.2078, 0.8431, 0.9412], ["O", 0.3582, 0.5319, 0.5526], ["O", 0.0111, 0.1783, 0.8139], ["O", 0.1903, 0.9238, 0.8557], ["O", 0.5412, 0.6741, 0.571], ["Ti", 0.6235, 0.5309, 0.8687], ["O", 0.4493, 0.6441, 0.7889], ["O", 0.7815, 0.7802, 0.6161], ["O", 0.205, 0.1497, 0.874], ["O", 0.375, 0.4851, 0.6856], ["Ti", 0.4156, 0.4247, 0.8371], ["O", 0.858, 0.5512, 0.9391], ["O", 0.102, 0.6173, 0.8904], ["O", 0.2828, 0.2822, 0.5378], ["O", 0.6268, 0.4002, 0.6323], ["Zr", 0.1304, 0.5736, 0.8253], ["O", 0.0625, 0.829, 0.74], ["O", 0.3881, 0.3445, 0.6078], ["O", 0.5646, 0.4488, 0.5432], ["O", 0.4661, 0.5097, 0.8867], ["O", 0.9982, 0.3041, 0.9601], ["Ti", 0.0793, 0.4243, 0.7385], ["O", 0.4307, 0.4183, 0.7762], ["O", 0.603, 0.9791, 0.6281], ["Ti", 0.9187, 0.4792, 0.5478], ["Ti", 0.4178, 0.3919, 0.5431], ["Ti", 0.4414, 0.6407, 0.9233], ["Ti", 0.1507, 0.218, 0.6892], ["O", 0.0797, 0.0707, 0.7021], ["Ti", 0.6695, 0.0944, 0.6513], ["Zr", 0.9468, 0.3351, 0.8307], ["O", 0.7265, 0.2293, 0.5266], ["O", 0.9723, 0.9376, 0.8329], ["Zr", 0.4837, 0.365, 0.6609], ["O", 0.7768, 0.0931, 0.8282], ["O", 0.3399, 0.7068, 0.7127], ["Zr", 0.9166, 0.2062, 0.6142], ["O", 0.0973, 0.1208, 0.9748], ["O", 0.0585, 0.2128, 0.5588], ["O", 0.7201, 0.1879, 0.6052], ["O", 0.0671, 0.6206, 0.6545], ["O", 0.9386, 0.4609, 0.725], ["O", 0.545, 0.7563, 0.6569], ["O", 0.607, 0.0512, 0.4903], ["Zr", 0.0906, 0.8388, 0.801], ["O", 0.0402, 0.3195, 0.8861], ["O", 0.5105, 0.2842, 0.7168], ["O", 0.0044, 0.0824, 0.8921], ["O", 0.8643, 0.8531, 0.0053], ["O", 0.9711, 0.75, 0.9433], ["O", 0.2254, 0.723, 0.8069], ["O", 0.4518, 0.8058, 0.9398], ["O", 0.9214, 0.4867, 0.8643], ["O", 0.3102, 0.5883, 0.9494], ["Zr", 0.4441, 0.1073, 0.7153], ["Ti", 0.0198, 0.1113, 0.7595], ["Zr", 0.857, 0.9961, 0.8722], ["O", 0.6464, 0.9572, 0.7801], ["Ti", 0.8427, 0.8452, 0.9513], ["O", 0.6483, 0.9201, 0.8637], ["O", 0.4135, 0.8401, 0.5948], ["O", 0.2167, 0.8714, 0.6587], ["Ti", 0.1044, 0.0582, 0.8462], ["O", 0.7594, 0.5091, 0.5534], ["O", 0.2067, 0.9733, 0.5543], ["O", 0.0745, 0.2315, 0.6383]]}, "definitions": "The barrier for holes is the channel's valence edge less the insulator's, and that for electrons is the insulator's conduction edge less the channel's. By our own rule, the glass's valence edge passes over one filled level for every 20 anions, which in oxides usually puts it 0.2 to 0.7 eV under the highest, and with nitrogen can put it further. Its conduction edge passes over up to as many empty levels that are spread over fewer than ten atoms.", "run_times": ["r²SCAN and HSE06 on the channel's crystal in our DFT code (8 atoms): 279 s on 16 vCPUs (AMD EPYC).", "melt, quench and vibrations of the glass with PET-MAD, 6 runs (105 atoms): 2,243 to 2,755 s each on 4 vCPUs (AMD EPYC).", "r²SCAN relaxation of the glass in our DFT code, 6 runs (105 atoms): 144 to 437 s each on 16 vCPUs (AMD EPYC, Intel Xeon).", "levels of the glass in our DFT code, once with HSE06 and twice with dielectric-dependent PBE0, 6 runs (105 atoms): 324 to 544 s each on 16 vCPUs (AMD EPYC, Intel Xeon).", "melt and quench of the insulator on the channel with PET-MAD, 10 runs (241 atoms): 635 to 1,289 s each on 16 vCPUs (AMD EPYC, Intel Xeon).", "r²SCAN relaxation of the stack in our DFT code, 10 runs (241 atoms): 327 to 1,327 s each on 16 vCPUs (AMD EPYC, Intel Xeon)."]}